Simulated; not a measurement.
{"formula": "ScMg2Ga", "space_group": "P4/mmm", "property": "orbital make-up of the electronic states", "method": {"name": "r²SCAN, with Löwdin's projections of the states", "program": "our DFT code", "known_error": "In our tests on 61 crystals, our DFT code and VASP agreed within 0.05 eV on a centre and 1 point on a share nine times in ten, but another choice of orbitals often changes a share by 10 to 60% of itself, and typically moves a centre by 0.1 eV, or by 0.3 for an early metal's d and 0.7 for a metal's p."}, "notes": ["Our DFT code projects the states on free atoms' orbitals, made orthogonal by Löwdin's method, and our own script averages over energy, so counts and shares are approximate.", "A shell's centre is the mean energy of the middle 80% of its filled states, over all its element's atoms, and its marks are the means around their 10% and 90% points. Its count includes its share of the bonds, so a formally empty shell has one too.", "Energies are from the Fermi level, and states are counted down to −17 eV. A shell may have gaps between its marks, so its centre is a mean and needn't be a level. Weight in a distant band can pull a mark far out, and the centre too.", "Densities of states are of both spins, and are converged to about 5%, except beside narrow peaks and in dips. Those at the Fermi level are averaged over about 0.1 eV, so beside a steep edge they take in its tail.", "The rest of the states lies in shells that aren't named, such as most elements' outer s, or in no orbital, as between the atoms. Most metals' empty p shells aren't projected on, so their neighbours' counts and shares take in part of that weight.", "The d shell of Sc is wide enough to take in part of the neighbours' states, so its weight in the filled states and at the Fermi level can be too high."], "values": {"filled_shells": {"Sc 3d": {"electrons_per_atom": 2.1, "centre_eV": -1.22, "lower_mark_eV": -3.9, "upper_mark_eV": -0.2}, "Ga 4s": {"electrons_per_atom": 1.5, "centre_eV": -6.08, "lower_mark_eV": -7.6, "upper_mark_eV": -2.9}, "Ga 4p": {"electrons_per_atom": 3.2, "centre_eV": -2.03, "lower_mark_eV": -4.5, "upper_mark_eV": -0.4}}, "states_at_the_fermi_level_per_eV_per_atom": 0.46, "mean_states_per_eV_per_atom_in_ranges_from_the_fermi_level": {"−1.5 to 0 eV": 0.6, "−0.3 to 0 eV": 0.54, "0 to 0.3 eV": 0.41, "0 to 1.5 eV": 0.41}, "shares_at_the_fermi_level_percent": {"Sc 3d": 51, "Ga 4p": 29, "Ga 4s": 1, "the rest": 20}, "states_at_the_fermi_level_per_eV_per_atom_of_its_element": {"Sc 3d": 0.93, "Ga 4s": 0.009, "Ga 4p": 0.53}}, "structure": {"cell": {"a": 4.19, "c": 4.531}, "sites": [["Sc", "1a", 0, 0, 0], ["Mg", "2e", 0, 0.5, 0.5], ["Ga", "1c", 0.5, 0.5, 0]], "relaxed_in": "r²SCAN", "starting_structure": "a calculated one from the Alexandria database"}, "ground_state": {"method": "r²SCAN", "program": "our DFT code", "energy_above_hull_meV_per_atom": 63, "magnetic_order": "none"}, "notes_on_the_results": {"notes": ["Within 1.5 eV of the Fermi level the density of states, per eV and atom and averaged over about 0.1 eV, is highest (0.71) at −0.85 eV. It stays above half of that from −2.08 to +0.53 eV, which reaches beyond those 1.5 eV. Within 1.5 eV of the Fermi level it is lowest (0.35) at +0.55 eV."]}, "run_times": {"this_property": ["Our DFT code, r²SCAN single point with density of states (4 atoms, 648 k-points, 3,840-point k-mesh for the density of states): 16 s on 4 vCPUs (AMD EPYC)."]}}